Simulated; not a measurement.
{"formula": "CaNpZrO6", "space_group": "P-31c", "property": "magnetic ground state among collinear orders", "method": {"name": "r²SCAN", "program": "dft", "known_error": "On compounds of Ce, Yb and the actinides in our tests, it told rightly whether a magnet has a net moment or is an antiferromagnet in 29 of 41, and gave moments to 30 of 43 that have no magnetic order."}, "notes": ["The moments are spins alone, and a site's is that within a sphere whose radius is about 0.4 of its atom's shortest bond.", "The values with spin–orbit coupling rest on a further run, with no atom moved and the spins started along c. All the others leave it out. A small change in an actinide's spin doesn't show that the coupling matters little.", "A partly filled 5f shell has several states in r²SCAN, and a calculation can end in one that is up to 0.1 eV per atom above the lowest, with another gap and another ranking of the magnetic orders.", "The moments on neptunium are the spins alone, without the orbital moment, which opposes the spin and is usually as large or larger. The real moments on neptunium, and their order, may be quite different, or they may vanish.", "r²SCAN puts the filled 5f levels of neptunium too high and the empty ones too low, so the real gap may be much wider than r²SCAN's, as it was by 1.5 to 2 eV in our tests of three dioxides.", "With spin–orbit coupling a gap in r²SCAN is usually too narrow, so it needn't be nearer the real one than the gap without."], "caution": "Some of these results are doubtful; see the notes after them.", "values": {"magnetic_order": "ferromagnetic", "kind_of_order_is_decided_in_this_method": false, "net_moment_μB_per_formula_unit": 1.0, "magnetisation_T": 0.089, "site_moments_μB": {"Np": 1.01, "O": -0.04}, "with_spin_orbit": {"sizes_of_spin_moments_μB": {"Np": 0.93}, "net_spin_moment_μB_per_formula_unit": 0.94}, "without_it_on_the_same_k_points": {"sizes_of_spin_moments_μB": {"Np": 1.01}, "net_spin_moment_μB_per_formula_unit": 1.0}, "list_of_orders": [{"order": "parallel spins", "energy_meV_per_magnetic_atom": 0}, {"order": "spins opposed in none of the Np–Np pairs at 5.60 Å and half at 5.79 Å", "energy_meV_per_magnetic_atom": 0.1}, {"order": "spins opposed in none of the Np–Np pairs at 5.60 Å and all at 5.79 Å", "energy_meV_per_magnetic_atom": 0.2}, {"order": "spins opposed in 2/3 of the Np–Np pairs at 5.60 Å and 1/3 at 5.79 Å", "energy_meV_per_magnetic_atom": 0.3}]}, "structure": {"cell": {"a": 5.596, "c": 9.612}, "sites": [["Ca", "2b", 0, 0, 0], ["Np", "2c", "1/3", "2/3", 0.25], ["Zr", "2d", "2/3", "1/3", 0.25], ["O", "12i", 0.0055, 0.364, 0.1392]], "relaxed_in": "r²SCAN", "starting_structure": "a calculated one from the Alexandria database"}, "ground_state": {"method": "r²SCAN", "program": "dft", "energy_above_hull_meV_per_atom": 85}, "notes_on_the_results": {"notes": ["By their coarse meshes of k-points, the list's energies can be several meV off.", "The lowest orders that were compared lie within 1 meV per magnetic atom of each other, so in this method the crystal would order only below about 10 K, if at all, unless other pairs of spins couple more strongly.", "The magnetic order is undecided, since the lowest states are too close to rank with confidence. One of them has opposed spins and no net moment, and the values are for another.", "This is the lowest state found from seven collinear starts. The list's distances and energies, per Np, are from rougher runs with fewer k-points, on the structure relaxed from parallel spins. The list leaves out further states, from +0.3 up."]}}